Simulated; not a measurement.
{"formula": "LaY2Sn", "space_group": "Cmcm", "property": "electric field gradients and quadrupole couplings", "method": {"name": "r²SCAN", "program": "dft", "known_error": "In our tests on 74 crystals, none a known magnet or with a U, 83 quadrupole couplings lay typically 10% from the measured ones, but small ones can be far off, and in four salts with nearly degenerate d orbitals Fe's Mössbauer splittings were mostly 1.6 to 3 times too large."}, "notes": ["The gradients are for atoms at rest. Vzz is the tensor's principal value of largest size. A coupling is the size of eQVzz/h, for the isotope's tabulated quadrupole moment Q (Stone, IAEA, INDC(NDS)-0833, 2021). A site's number counts its element's sites in the structure's order.", "Spin–orbit coupling is left out, which can move the gradients at and beside Sn. In our tests it moved some heavy elements' by next to nothing, and Bi's in Bi₂Se₃ by over half.", "The gradients are those of the magnetic state, whose order, uneven filling of the orbitals or slight distortion can give a site a gradient or an asymmetry that the structure's symmetry forbids. Where it makes a site's atoms differ, the largest is given. An NQR line leaves out the hyperfine field of that order, which would split it.", "The remaining notes are on the crystal's structure and ground state.", "r²SCAN can give a metal moments that are too large, or that the real one lacks, and can choose the wrong order."], "caution": "Some of these results are doubtful; see the notes after them.", "structure": {"cell": {"a": 4.724, "b": 23.015, "c": 4.821}, "sites": [["La", "4c", 0, 0.1955, 0.25], ["Y", "4c", 0, 0.5657, 0.25], ["Y", "4c", 0, 0.9412, 0.25], ["Sn", "4c", 0, 0.3416, 0.25]], "relaxed_in": "r²SCAN", "starting_structure": "a calculated one from the Alexandria database"}, "values": {"sites": {"La": {"Vzz_1e21_V_per_m2": -0.33, "asymmetry": 0.46, "Vzz_axis": "along a", "isotope": "139La", "quadrupole_coupling_size_MHz": 1.66, "highest_NQR_line_MHz": 0.347}, "Y1": {"Vzz_1e21_V_per_m2": -7.49, "asymmetry": 0.66}, "Y2": {"Vzz_1e21_V_per_m2": -7.26, "asymmetry": 0.74}, "Sn": {"Vzz_1e21_V_per_m2": 2.62, "asymmetry": 0.61}}}, "ground_state": {"method": "r²SCAN", "program": "dft", "energy_above_hull_meV_per_atom": 49, "magnetic_order": "ferromagnetic"}, "notes_on_the_results": {"notes": ["At La, a coarser mesh of k-points changes the gradient by 24%.", "At Y1, Y2 and Sn, a coarser mesh of k-points may change the gradient by up to a quarter, or by 0.04 × 10²¹ V/m² where it is small."]}, "run_times": {"this_property": ["r²SCAN single point with electric field gradients, 2 runs (16 atoms, spin-polarised): 96 s (168 k-points) and 2.5 min (360 k-points) on 16 vCPUs (AMD EPYC)."]}}